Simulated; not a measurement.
{"formula": "C10H13N3O", "space_group": "P-1", "property": "electric field gradients and quadrupole couplings", "method": {"name": "r²SCAN+rVV10", "program": "dft", "known_error": "In our tests on 74 crystals, 83 quadrupole couplings of various elements lay typically 10% from the measured ones, and within 25% four times in five, though small ones can be far off."}, "notes": ["The gradients are for atoms at rest. Vzz is the tensor's principal value of largest size. A coupling is the size of eQVzz/h, for the isotope's tabulated quadrupole moment Q (Stone, IAEA, INDC(NDS)-0833, 2021). A site's number counts its element's sites in the structure's order.", "Our tests had no ²H, and no ¹⁴N in a molecule. Where water or a CH₃, NH₃ or NH₄ group turns, a measured coupling is an average, and can be far smaller.", "The remaining notes are on the crystal's structure and ground state.", "In a crystal of molecules, the gap in r²SCAN+rVV10 was typically 35 to 45% narrower than by G₀W₀ in our tests."], "caution": "Some of these results are doubtful; see the notes after them.", "values": {"sites": {"C1": {"Vzz_1e21_V_per_m2": 0.61, "asymmetry": 0.81}, "C2": {"Vzz_1e21_V_per_m2": 0.94, "asymmetry": 0.52}, "C3": {"Vzz_1e21_V_per_m2": -0.74, "asymmetry": 0.83}, "C4": {"Vzz_1e21_V_per_m2": -3.25, "asymmetry": 0.89}, "C5": {"Vzz_1e21_V_per_m2": -3.39, "asymmetry": 0.03}, "C6": {"Vzz_1e21_V_per_m2": -0.33, "asymmetry": 0.57}, "C7": {"Vzz_1e21_V_per_m2": -0.32, "asymmetry": 0.54}, "C8": {"Vzz_1e21_V_per_m2": -0.41, "asymmetry": 0.52}, "C9": {"Vzz_1e21_V_per_m2": -2.74, "asymmetry": 0.51}, "C10": {"Vzz_1e21_V_per_m2": -2.87, "asymmetry": 0.41}, "H1": {"Vzz_1e21_V_per_m2": 2.75, "asymmetry": 0.02, "isotope": "2H", "quadrupole_coupling_size_MHz": 0.19, "highest_NQR_line_MHz": 0.143}, "H2": {"Vzz_1e21_V_per_m2": 2.75, "asymmetry": 0.02, "isotope": "2H", "quadrupole_coupling_size_MHz": 0.19, "highest_NQR_line_MHz": 0.144}, "H3": {"Vzz_1e21_V_per_m2": 2.71, "asymmetry": 0.02, "isotope": "2H", "quadrupole_coupling_size_MHz": 0.187, "highest_NQR_line_MHz": 0.142}, "H4": {"Vzz_1e21_V_per_m2": 2.71, "asymmetry": 0.02, "isotope": "2H", "quadrupole_coupling_size_MHz": 0.187, "highest_NQR_line_MHz": 0.141}, "H5": {"Vzz_1e21_V_per_m2": 2.72, "asymmetry": 0.02, "isotope": "2H", "quadrupole_coupling_size_MHz": 0.188, "highest_NQR_line_MHz": 0.142}, "H6": {"Vzz_1e21_V_per_m2": 2.56, "asymmetry": 0.03, "isotope": "2H", "quadrupole_coupling_size_MHz": 0.177, "highest_NQR_line_MHz": 0.134}, "H7": {"Vzz_1e21_V_per_m2": 2.77, "asymmetry": 0.02, "isotope": "2H", "quadrupole_coupling_size_MHz": 0.192, "highest_NQR_line_MHz": 0.145}, "H8": {"Vzz_1e21_V_per_m2": 3.01, "asymmetry": 0.2, "isotope": "2H", "quadrupole_coupling_size_MHz": 0.208, "highest_NQR_line_MHz": 0.166}, "H9": {"Vzz_1e21_V_per_m2": 2.76, "asymmetry": 0.01, "isotope": "2H", "quadrupole_coupling_size_MHz": 0.191, "highest_NQR_line_MHz": 0.144}, "H10": {"Vzz_1e21_V_per_m2": 2.7, "asymmetry": 0.02, "isotope": "2H", "quadrupole_coupling_size_MHz": 0.186, "highest_NQR_line_MHz": 0.141}, "H11": {"Vzz_1e21_V_per_m2": 2.72, "asymmetry": 0.02, "isotope": "2H", "quadrupole_coupling_size_MHz": 0.188, "highest_NQR_line_MHz": 0.142}, "H12": {"Vzz_1e21_V_per_m2": 3.02, "asymmetry": 0.21, "isotope": "2H", "quadrupole_coupling_size_MHz": 0.209, "highest_NQR_line_MHz": 0.168}, "H13": {"Vzz_1e21_V_per_m2": 2.76, "asymmetry": 0.01, "isotope": "2H", "quadrupole_coupling_size_MHz": 0.191, "highest_NQR_line_MHz": 0.144}, "O": {"Vzz_1e21_V_per_m2": 14.1, "asymmetry": 0.3, "isotope": "17O", "quadrupole_coupling_size_MHz": 8.75, "highest_NQR_line_MHz": 2.58}, "N1": {"Vzz_1e21_V_per_m2": -6.82, "asymmetry": 0.75, "Vzz_axis": "towards a neighbouring C", "isotope": "14N", "quadrupole_coupling_size_MHz": 3.37, "highest_NQR_line_MHz": 3.16}, "N2": {"Vzz_1e21_V_per_m2": -7.48, "asymmetry": 0.19, "Vzz_axis": "at 46° to its shortest bond (to C)", "isotope": "14N", "quadrupole_coupling_size_MHz": 3.7, "highest_NQR_line_MHz": 2.95}, "N3": {"Vzz_1e21_V_per_m2": -7.47, "asymmetry": 0.47, "Vzz_axis": "at 87° to the line to its nearest atom, an H", "isotope": "14N", "quadrupole_coupling_size_MHz": 3.69, "highest_NQR_line_MHz": 3.2}}}, "structure": {"cell": {"a": 5.362, "b": 6.066, "c": 15.078, "alpha": 87.69, "beta": 85.57, "gamma": 70.7}, "sites": [["C", "2i", 0.0043, 0.128, 0.1436], ["C", "2i", 0.0183, 0.0085, 0.2359], ["C", "2i", 0.0534, 0.7499, 0.227], ["C", "2i", 0.2133, 0.8715, 0.7036], ["C", "2i", 0.2264, 0.2323, 0.4421], ["C", "2i", 0.2552, 0.0081, 0.0856], ["C", "2i", 0.3054, 0.7462, 0.0785], ["C", "2i", 0.3078, 0.6309, 0.1705], ["C", "2i", 0.4425, 0.242, 0.3866], ["C", "2i", 0.4659, 0.5695, 0.628], ["H", "2i", 0.0238, 0.6862, 0.8499], ["H", "2i", 0.0557, 0.6667, 0.2927], ["H", "2i", 0.1178, 0.266, 0.8044], ["H", "2i", 0.1696, 0.8833, 0.8873], ["H", "2i", 0.1496, 0.7184, 0.0418], ["H", "2i", 0.194, 0.0219, 0.2655], ["H", "2i", 0.244, 0.0904, 0.0195], ["H", "2i", 0.2847, 0.7056, 0.4407], ["H", "2i", 0.3383, 0.4442, 0.1648], ["H", "2i", 0.4243, 0.0341, 0.1151], ["H", "2i", 0.4761, 0.6438, 0.2042], ["H", "2i", 0.4531, 0.2376, 0.6241], ["H", "2i", 0.4927, 0.6641, 0.04], ["O", "2i", 0.2494, 0.6408, 0.6857], ["N", "2i", 0.0447, 0.2296, 0.4887], ["N", "2i", 0.3895, 0.9468, 0.6631], ["N", "2i", 0.4553, 0.6472, 0.4006]], "relaxed_in": "r²SCAN+rVV10", "starting_structure": "a measured one from the Crystallography Open Database"}, "ground_state": {"method": "r²SCAN+rVV10", "program": "dft", "energy_above_hull_meV_per_atom": 176, "magnetic_order": "none"}, "notes_on_the_results": {"notes": ["By Löwdin's projections, N1's p orbital along the axis of Vzz holds 1.47 electrons, and the two across it 1.14 each on average; N2's p orbital along the axis of Vzz holds 1.55 electrons, and the two across it 1.18 each on average; N3's p orbital along the axis of Vzz holds 1.65 electrons, and the two across it 1.29 each on average. These counts move charge from anions to cations, so they compare only between sites with like neighbours, and to about 0.03 electron. In our tests such counts followed large changes of a gradient, but not always those of about 10%.", "Where the asymmetry is near 1, Vzz's sign and axis say little.", "The remaining notes are on the crystal's structure and ground state.", "Its volume ends 5% smaller than in the measured structure from which it began. The calculation leaves out thermal and zero-point expansion."]}, "run_times": {"this_property": ["r²SCAN+rVV10 single point with electric field gradients (54 atoms, 96 k-points): 24 s on 16 vCPUs (AMD EPYC).", "r²SCAN+rVV10 single point (54 atoms, 96 k-points): 36 s on 16 vCPUs (AMD EPYC).", "Together these used 16 vCPU-minutes."]}}